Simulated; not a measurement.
{"formula": "Na2Zn3SnP4", "space_group": "Cm", "property": "refractive index and optical absorption", "method": {"name": "r²SCAN by independent particles, moved to HSE06's gap, without excitons, local fields, phonons or spin–orbit coupling", "program": "dft", "known_error": "In our tests on 54 crystals with direct gaps over 1.2 eV, it missed the refractive index measured below the gap by 3% on average, while Abbe numbers were about a quarter too high, and absorption near the edge was often only half the measured."}, "caution": "Some of these results are doubtful; see the notes after them.", "structure": {"cell": {"a": 16.361, "b": 4.011, "c": 6.935, "beta": 115.1}, "sites": [["Na", "2a", 0, 0, 0], ["Na", "2a", 0.4909, 0, 0.4915], ["Zn", "2a", 0.1448, 0, 0.8031], ["Zn", "2a", 0.2956, 0, 0.6166], ["Zn", "2a", 0.6577, 0, 0.3374], ["Sn", "2a", 0.8084, 0, 0.1445], ["P", "2a", 0.1263, 0, 0.4579], ["P", "2a", 0.3649, 0, 0.0094], ["P", "2a", 0.6362, 0, 0.9724], ["P", "2a", 0.8591, 0, 0.539]], "relaxed_in": "r²SCAN", "starting_structure": "a calculated one, made by putting other elements into a structure from the Materials Project or the Crystallography Open Database and relaxing it with the learned potential PET-OMat"}, "values": {"refractive_index_at_long_wavelengths": 2.96, "electronic_permittivity": 8.78, "refractive_index_at_589_nm": 3.29, "refractive_index_at_589_nm_by_polarisation": {"perpendicular to the bc plane": 3.17, "along b": 3.28, "along c": 3.43}, "birefringence_at_long_wavelengths": 0.258, "birefringence_at_589_nm": 0.262, "abbe_number": null, "onset_of_direct_absorption_at_1_per_μm_eV": 1.76, "onset_above_band_gap_eV": 0.79, "onset_of_direct_absorption_at_10_per_μm_eV": 2.69, "direct_absorption_at_589_nm_per_μm": 4.4, "efficiency_of_an_ideal_solar_cell_0.5_μm_thick_by_direct_absorption_percent": 21.3}, "ground_state": {"method": "r²SCAN", "program": "dft", "energy_above_hull_meV_per_atom": 25, "magnetic_order": "none"}, "notes_on_the_results": {"notes": ["Every transition is moved up by 0.41 eV, which makes the least direct gap 0.97 eV, as in HSE06. That is also its band gap.", "The transition across r²SCAN's least direct gap, at Γ, is weak: its Kane energy 2|p|²/m is 0.41 eV, as a mean over polarisations. The first transition at that point whose mean Kane energy is 1 eV or more lies 0.77 eV higher.", "Direct absorption that is under 1 per μm, but can still matter in a thick piece, begins at the least direct gap of 0.97 eV.", "Some polarisation reaches 1 per μm at 1.04 eV, and at 2.06 eV all of them do, a spread of 1.02 eV. The first polarisation lies along b and the last nearly perpendicular to the bc plane, 90° apart. In between, the strongest absorption falls back to 1.1 per μm, at 1.51 eV.", "Up to 8 eV, the mean ε₂, smoothed by 0.1 eV, has a peak of 17 at 4.7 eV.", "Light of 589 nm lies above the direct gap, so the index there is the real part of a complex one, which we haven't tested and which can change fast with the wavelength. The mean index rises by 0.2695 from 656 to 486 nm, for an Abbe number of 8.5, which doesn't count, since the crystal absorbs at or near those wavelengths.", "Sunlight (AM1.5G) offers 49.7 mA/cm² above the band gap of 0.97 eV, of which a film 500 nm thick on a mirror, with no reflection at its front, absorbs 34.2. With only the radiative loss of a perfect absorber with that gap, a film's efficiency would be 21.3%.", "The onsets share the error of HSE06's gap. In our tests on 27 semiconductors to which it gave under 1 eV, HSE06 missed the measured gap by 0.2 eV on average.", "The remaining notes are on the crystal's structure and ground state.", "At its size, the gap in r²SCAN is typically 20 to 40% too narrow, by our tests, and can be under half the real one."]}, "run_times": {"this_property": ["HSE06 single point with band energies (10 atoms, 80 k-points, bands at 2 k-points): 45 s on 16 vCPUs (Intel Xeon).", "r²SCAN single point with independent-particle optics (10 atoms, 160 k-points, 80-point k-mesh for the optics, 84 bands, k·p interpolation between the k-points): 96 s on 4 vCPUs (Intel Xeon).", "r²SCAN single point with independent-particle optics (10 atoms, 160 k-points, 1 k-point for the optics, 15 empty bands): 45 s on 4 vCPUs (Intel Xeon).", "Together these used 21 vCPU-minutes."]}}